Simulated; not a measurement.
{"formula": "CaGa2O4", "space_group": "Pna2_1", "property": "orbital make-up of the electronic states", "method": {"name": "r²SCAN, with Löwdin's projections of the states", "program": "our DFT code", "known_error": "In our tests on 61 crystals, our DFT code and VASP agreed within 0.05 eV on a centre and 1 point on a share nine times in ten, but another choice of orbitals often changes a share by 10 to 60% of itself, and typically moves a centre by 0.1 eV, or by 0.3 for an early metal's d and 0.7 for a metal's p."}, "notes": ["Our DFT code projects the states on free atoms' orbitals, made orthogonal by Löwdin's method, and our own script averages over energy, so counts and shares are approximate.", "A shell's centre is the mean energy of the middle 80% of its filled states, over all its element's atoms, and its marks are the means around their 10% and 90% points. Its count includes its share of the bonds, so a formally empty shell has one too.", "What a shell has below the lowest energy that is counted, as in the 2s bands of N, O and F, is left out, so its count can be short.", "Energies are from the valence-band top, and states are counted down to −12 eV, or −17 for Ga 4s. A shell may have gaps between its marks, so its centre is a mean and needn't be a level. Weight in a distant band can pull a mark far out, and the centre too.", "The shares of the highest filled and the lowest empty state are means over any states that are degenerate with them. Those within 0.3 eV can differ, since a flatter band nearby can outweigh that state.", "The empty d shell of Ca is projected on for the shares, and not for the counts.", "The d shell of Ca is wide enough to take in part of the neighbours' states, so its weight in the filled states can be too high.", "The remaining notes are on the crystal's structure and ground state.", "The gap in r²SCAN is typically 20 to 30% too narrow, by our tests."], "caution": "Some of these results are doubtful; see the notes after them.", "values": {"filled_shells": {"Ga 4s": {"electrons_per_atom": 0.5, "centre_eV": -4.9, "lower_mark_eV": -6.1, "upper_mark_eV": -3.2}, "Ga 4p": {"electrons_per_atom": 0.8, "centre_eV": -2.84, "lower_mark_eV": -6.1, "upper_mark_eV": -1.3}, "O 2p": {"electrons_per_atom": 5.1, "centre_eV": -1.62, "lower_mark_eV": -4.3, "upper_mark_eV": -0.3}}, "shares_within_0.3_eV_of_the_valence_band_top_percent": {"O 2p": 95, "Ca 3d": 1, "Ga 4p": 1, "the rest": 3}, "shares_within_0.3_eV_of_the_conduction_band_bottom_percent": {"Ga 4s": 27, "O 2p": 11, "Ga 4p": 2, "Ca 3d": 1, "the rest": 59}, "shares_of_the_highest_filled_state_percent": {"O 2p": 96, "Ca 3d": 1, "the rest": 3}, "shares_of_the_lowest_empty_state_percent": {"Ga 4s": 27, "O 2p": 8, "Ga 4p": 1, "the rest": 64}}, "structure": {"cell": {"a": 10.328, "b": 7.727, "c": 9.134}, "sites": [["Ca", "4a", 0.1144, 0.0028, 0], ["Ca", "4a", 0.1797, 0.4934, 0.0482], ["Ga", "4a", 0.094, 0.6853, 0.6717], ["Ga", "4a", 0.1165, 0.2839, 0.6729], ["Ga", "4a", 0.129, 0.6918, 0.3448], ["Ga", "4a", 0.1517, 0.2399, 0.3458], ["O", "4a", 0.0313, 0.4765, 0.6081], ["O", "4a", 0.0423, 0.2404, 0.8529], ["O", "4a", 0.0469, 0.1728, 0.1944], ["O", "4a", 0.092, 0.1339, 0.5157], ["O", "4a", 0.18, 0.6576, 0.8441], ["O", "4a", 0.1974, 0.4706, 0.3193], ["O", "4a", 0.2059, 0.7455, 0.5223], ["O", "4a", 0.2037, 0.7944, 0.1788]], "relaxed_in": "r²SCAN", "starting_structure": "a measured one from the Crystallography Open Database"}, "ground_state": {"method": "r²SCAN", "program": "our DFT code", "energy_above_hull_meV_per_atom": 0, "magnetic_order": "none"}, "notes_on_the_results": {"notes": ["The rest of the states lies in shells that aren't named, such as most elements' outer s, or in no orbital, as between the atoms. At the conduction-band bottom it is so large that the named shells are a poor description. Most metals' empty p shells aren't projected on, so their neighbours' counts and shares take in part of that weight."]}, "run_times": {"this_property": ["Our DFT code, r²SCAN single point with density of states, 2 runs (56 atoms, 36 k-points, 252-point k-mesh for the density of states): 3.9 to 4.5 min each on 16 vCPUs (AMD EPYC).", "Of these, the runs added for the analysis of the shells used 71 vCPU-minutes.", "Of these, the runs added for the analysis of the band edges used 62 vCPU-minutes."]}}